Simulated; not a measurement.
{"material": "Be₅Au on GaN(0001)", "family": "contacts to nitride semiconductors", "design": {"semiconductor": "GaN", "face": "(0001)", "contact": "Be5Au"}, "name": "Be₅Au on GaN(0001)", "semiconductor": "GaN", "semiconductor_face": "(0001)", "contact": "Be5Au", "contact_structure": "relaxed from COD 1510596", "contact_space_group": "F-43m", "spin": "none, so any magnetic order is left out", "terminating_element": null, "segregated_element": null, "method": "Periodic cells of alternating semiconductor and contact, each with two interfaces and its own orientation of the contact, which takes the strain. The learned potential PET-MAD chose each cell's endings and arrangement. Our DFT code then relaxed all but the semiconductor's middle in r²SCAN (PAW, 480 eV). A barrier joins r²SCAN's Fermi level to the bulk's HSE06 band edges through the electrostatic potential in that middle, with spin–orbit coupling in the valence edge. It is the named face's, and the interface energy is the mean of that face's and the opposite one's. The interface energy is against the bulk semiconductor and the strained contact, whose strain energy is the learned potential's, at the chemical potentials given, which are in the middle of any range that is left free, and against the pure element for any added atoms. That with no reservoir has each cell at the potentials that favour it least, of those that the two crystals allow. A relaxation has settled once its forces are under 0.12 eV/Å and the next step promises under 0.03 eV, or once they are under 0.35 eV/Å and two steps have gained under 0.03 eV.", "check_against_measurements": {"summary": "This method failed its comparison with measurements on such contacts. Against published electron barriers of 13 contacts on GaN and AlN, it was 1.16 eV off (root mean square), though studies of n-type and p-type layers differ by more than that among themselves. Within one study, the difference between two contacts was 1.00 eV off, which is worse than the 0.42 eV of predicting none. AlGaN₂, BN, most compounds and interface energies are unchecked. That comparison came before the search was made to favour stoichiometric faces, and a rerun of most of its cases was still worse than predicting none. The calculated gaps of GaN and AlN are 3.15 and 5.61 eV, against a measured 3.43 (Liu et al., MRS Proceedings) and 6.02 (Physical Review B 82, 075208, 2010). So these values are this method's, and aren't known to be a real contact's.", "properties": {}}, "notes": ["on this polar face the barrier is rough, as the potential's slope in the semiconductor's middle is followed in a straight line to the face", "every interface is clean and at 0 K; the search lets the outer 3 to 4 Å of each crystal mix, which for a reactive metal can take up most or all of the contact, as that may be only 11 Å thick", "the search is short and can miss the lowest arrangement, and the barriers have no image lowering or band bending", "the k-mesh is shifted to leave out the zone's centre, so states at a band's very edge aren't sampled; a negative barrier means that the Fermi level lies in the band, and its size is rough", "VASP supplied the band edges' small steps from the k-mesh to the true extrema, and the spin–orbit shift", "in choosing the cells, any more or less N than a stoichiometric face has was priced at whichever end of the semiconductor's range of chemical potentials favours it least", "the search could add or remove outer atoms, so the element that meets the contact needn't be the one that usually ends this face"], "caution": "Some of these results are doubtful; see the notes after them.", "electron_barrier_eV": -0.32, "hole_barrier_eV": 3.47, "hse06_band_gap_eV": 3.15, "interface_energy_J_per_m2": -0.46, "interface_energy_with_no_reservoir_J_per_m2": 0.39, "values_are": "means over the cells", "cells_without_a_result": 0, "barrier_standard_error_eV": 0.27, "barrier_standard_error_is": "from the 0.27 eV by which such a contact's cells usually scatter", "chemical_potentials_against_the_elements_eV": {"Ga": -0.65, "N": -0.65, "Be": -0.05, "Au": -0.27}, "cells": [{"contact_face": "(111)", "contact_strains_percent": [-2.2, -2.2], "area_angstrom2": 61.6, "formula": "Au16Be92Ga54N63", "electron_barrier_eV": -0.32, "hole_barrier_eV": 3.47, "interface_energy_J_per_m2": -0.46, "rough_electron_barrier_at_the_opposite_face_eV": 1.36, "depth_of_the_deepest_atom_whose_bonding_differs_from_the_bulks_angstrom": 5.5, "k_mesh": [4, 4, 1], "largest_force_eV_per_angstrom": 0.104, "relaxation_settled": true, "thickest_mixed_layer_angstrom": 1.4, "contact_atoms": 108, "contact_atoms_over_3.6_angstrom_from_the_semiconductors": 70, "structure_from_the_learned_potential": {"lattice_angstrom": [[-1.594, 8.284, 0.0], [-6.377, -5.523, 0.0], [-2.241, -4.764, 38.539]], "species": ["Be", "Be", "Be", "Be", "Be", "Be", "Be", "Be", "Au", "Au", "Au", "Au", "Be", "Be", "Be", "Be", "Be", "Be", "Be", "Be", "N", "N", "N", "N", "N", "N", "N", "Ga", "Ga", "Ga", "Ga", "Ga", "Be", "Be", "N", "N", "N", "N", "N", "N", "N", "Ga", "Ga", "Ga", "Ga", "Ga", "Ga", "Ga", "N", "N", "N", "N", "N", "N", "N", "Ga", "Ga", "Ga", "Ga", "Ga", "Ga", "Ga", "N", "N", "N", "N", "N", "N", "N", "Ga", "Ga", "Ga", "Ga", "Ga", "Ga", "Ga", "N", "N", "N", "N", "N", "N", "N", "Ga", "Ga", "Ga", "Ga", "Ga", "Ga", "Ga", "N", "N", "N", "N", "N", "N", "N", "Ga", "Ga", "Ga", "Ga", "Ga", "Ga", "Ga", "N", "N", "N", "N", "N", "N", "N", "Ga", "Ga", "Ga", "Ga", "Ga", "Ga", "Ga", "N", "Ga", "N", "Ga", "N", "Ga", "N", "Ga", "Ga", "Ga", "N", "N", "N", "Ga", "Be", "Be", "Be", "Be", "N", "N", "N", "N", "Be", "N", "Be", "N", "Be", "Be", "N", "Be", "Be", "Be", "Be", "Be", "Be", "Be", "Be", "Be", "Be", "Be", "Be", "Be", "Be", "Au", "Au", "Au", "Au", "Be", "Be", "Be", "Be", "Be", "Be", "Be", "Be", "Be", "Be", "Be", "Be", "Be", "Be", "Be", "Be", "Be", "Be", "Be", "Be", "Au", "Au", "Au", "Au", "Be", "Be", "Be", "Be", "Be", "Be", "Be", "Be", "Be", "Be", "Be", "Be", "Be", "Be", "Be", "Be", "Be", "Be", "Be", "Be", "Au", "Au", "Au", "Au", "Be", "Be", "Be", "Be", "Be", "Be", "Be", "Be", "Be", "Be", "Be", "Be"], "cartesian_positions_angstrom": [[-3.159, -0.44, -14.773], [-3.902, 3.708, -14.667], [-7.19, 0.981, -14.663], [-6.321, -3.129, -14.649], [-3.094, 6.11, -14.225], [-5.482, -0.998, -14.124], [-2.452, 1.898, -14.08], [-6.371, 3.214, -13.893], [-3.758, -2.68, -13.835], [-0.933, 0.113, -13.87], [-4.798, 1.252, -13.807], [-1.533, 4.251, -13.755], [-3.168, 0.24, -12.317], [-3.126, 5.224, -12.253], [-6.3, -0.104, -12.215], [-4.834, -3.712, -12.187], [-1.72, 2.683, -12.098], [-7.716, 2.667, -12.065], [-4.944, 2.574, -12.053], [-4.007, -1.829, -11.572], [-3.388, -0.48, -10.882], [-4.793, -3.008, -10.759], [-3.167, 5.393, -10.68], [-6.269, -0.095, -10.616], [-1.696, 2.619, -10.538], [-1.582, 8.156, -10.531], [-4.647, 2.637, -10.516], [-1.669, -1.023, -10.077], [-1.524, 4.528, -10.012], [-6.428, -3.758, -9.965], [-4.751, 4.486, -9.965], [-6.312, 1.738, -9.924], [-4.808, -0.623, -9.872], [-3.176, 2.15, -9.801], [-4.78, -0.889, -8.214], [-3.185, 1.861, -8.162], [-1.616, -0.93, -8.131], [-1.586, 4.593, -8.078], [-4.781, 4.599, -8.063], [-6.366, -3.686, -8.058], [-6.37, 1.82, -8.02], [-3.205, 0.022, -7.513], [-4.775, -2.712, -7.492], [-1.606, 8.266, -7.449], [-1.608, 2.744, -7.444], [-3.179, 5.526, -7.446], [-6.354, -0.035, -7.437], [-4.763, 2.745, -7.428], [-4.779, -2.748, -5.529], [-6.371, -0.011, -5.497], [-3.191, 0.005, -5.542], [-4.779, 2.761, -5.49], [-0.005, -0.003, -5.504], [-1.596, 2.758, -5.501], [-3.185, 5.526, -5.504], [-6.369, -3.678, -4.875], [-1.593, 4.599, -4.864], [-4.772, -0.918, -4.867], [-6.378, 1.837, -4.868], [-1.602, -0.914, -4.871], [-3.186, 1.835, -4.864], [-4.785, 4.608, -4.872], [-6.377, -3.682, -2.917], [-1.594, 4.602, -2.917], [-4.783, -0.92, -2.917], [-6.377, 1.841, -2.917], [-1.594, -0.92, -2.917], [-3.188, 1.841, -2.917], [-4.783, 4.602, -2.917], [-4.783, -2.761, -2.277], [-6.377, 0.0, -2.277], [-3.188, 0.0, -2.277], [-4.783, 2.761, -2.277], [0.0, 0.0, -2.277], [-1.594, 2.761, -2.277], [-3.188, 5.522, -2.277], [-4.783, -2.761, -0.32], [-6.377, 0.0, -0.32], [-3.188, 0.0, -0.32], [-4.783, 2.761, -0.32], [0.0, 0.0, -0.32], [-1.594, 2.761, -0.32], [-3.188, 5.522, -0.32], [-6.377, -3.682, 0.32], [-1.594, 4.602, 0.32], [-4.783, -0.92, 0.32], [-6.377, 1.841, 0.32], [-1.594, -0.92, 0.32], [-3.188, 1.841, 0.32], [-4.783, 4.602, 0.32], [-6.377, -3.682, 2.277], [-1.594, 4.602, 2.277], [-4.783, -0.92, 2.277], [-6.377, 1.841, 2.277], [-1.594, -0.92, 2.277], [-3.188, 1.841, 2.277], [-4.783, 4.602, 2.277], [-4.783, -2.761, 2.917], [-6.377, 0.0, 2.917], [-3.188, 0.0, 2.917], [-4.783, 2.761, 2.917], [0.0, 0.0, 2.917], [-1.594, 2.761, 2.917], [-3.188, 5.522, 2.917], [-4.797, -2.739, 4.952], [-6.383, -0.014, 4.97], [-3.191, -0.02, 4.922], [-4.776, 2.749, 4.906], [0.007, 0.011, 4.848], [-1.546, 2.794, 4.811], [-3.232, 5.482, 4.894], [-6.4, -3.678, 5.519], [-1.643, 4.588, 5.53], [-4.762, -0.907, 5.655], [-6.382, 1.84, 5.199], [-1.573, -0.956, 5.625], [-3.13, 1.836, 5.559], [-4.835, 4.576, 5.557], [-4.988, 4.551, 7.603], [-3.388, 5.635, 7.921], [-1.827, 4.529, 7.553], [-2.106, 2.482, 7.622], [-4.983, -0.948, 7.708], [-2.107, 8.046, 7.817], [-6.647, -3.807, 7.505], [-5.083, -2.872, 8.233], [-6.658, -0.126, 8.33], [-5.048, 2.841, 8.547], [-3.506, 1.766, 8.813], [-6.722, 1.846, 8.519], [-1.901, -1.06, 9.021], [-3.611, -0.129, 8.853], [-3.092, 2.526, 10.167], [-6.589, -4.031, 10.589], [-7.013, 1.548, 10.146], [-2.377, -1.367, 10.522], [-5.289, -3.001, 10.202], [-1.494, 2.502, 10.55], [-6.779, -0.175, 10.428], [-4.512, 3.414, 10.684], [-6.694, -1.904, 10.482], [-3.864, -0.637, 10.833], [-6.109, 3.899, 10.934], [-7.458, 2.814, 11.212], [-4.574, -2.059, 11.332], [-5.36, 0.021, 11.317], [-3.102, 5.989, 11.557], [-3.834, 4.525, 11.704], [-1.585, 5.215, 11.672], [-2.226, 7.375, 11.98], [-4.467, 2.358, 12.0], [-3.364, 0.355, 12.088], [-1.822, 2.531, 12.109], [-7.106, 3.053, 13.003], [-3.685, 6.158, 13.227], [-6.207, -1.163, 13.336], [-5.364, 1.114, 13.47], [-4.586, -2.863, 13.49], [-2.195, 4.019, 13.6], [-3.032, 1.754, 13.623], [-1.515, 0.033, 13.673], [-4.625, 3.578, 14.076], [-7.751, 0.851, 14.103], [-6.974, -3.353, 14.187], [-3.779, -0.594, 14.283], [-4.984, -4.03, 15.396], [-1.784, -1.263, 15.463], [-5.793, 0.107, 15.436], [-2.609, 2.896, 15.49], [-6.577, -5.396, 15.442], [-3.388, -2.655, 15.414], [-7.381, -1.25, 15.45], [-4.2, 1.509, 15.471], [-6.186, 2.191, 15.397], [-2.994, 4.973, 15.406], [-5.397, -1.96, 15.43], [-2.194, 0.828, 15.533], [-7.77, 0.81, 16.76], [-4.602, 3.571, 16.744], [-6.977, -3.327, 16.816], [-3.802, -0.574, 16.843], [-6.972, 3.111, 17.201], [-3.789, 5.86, 17.212], [-6.19, -1.035, 17.232], [-3.008, 1.747, 17.259], [-2.202, 4.036, 17.647], [-5.396, 1.271, 17.646], [-1.397, -0.113, 17.668], [-4.589, -2.879, 17.633], [-7.381, 1.953, 18.995], [-4.19, 4.718, 19.004], [-6.587, -2.186, 19.014], [-3.399, 0.578, 19.021], [-2.596, 6.098, 19.006], [-5.783, 3.345, 18.994], [-1.803, 1.969, 19.021], [-4.987, -0.802, 19.01], [-6.987, -0.113, 19.01], [-3.794, 2.657, 19.022], [-6.188, -4.247, 18.998], [-3.0, -1.49, 19.005], [-2.198, 4.027, 20.426], [-5.383, 1.263, 20.386], [-1.402, -0.121, 20.383], [-4.594, -2.87, 20.401], [-7.784, 0.789, 20.762], [-4.583, 3.586, 20.76], [-6.993, -3.326, 20.773], [-3.791, -0.58, 20.778], [-2.99, 1.736, 21.211], [-6.193, -1.044, 21.211], [-3.79, 5.864, 21.214], [-6.99, 3.111, 21.179], [-1.78, 5.159, 22.629], [-4.99, 2.429, 22.513], [-1.006, 1.0, 22.545], [-4.225, -1.71, 22.604], [-3.406, 3.826, 22.631], [-6.55, 1.035, 22.51], [-2.582, -0.376, 22.585], [-5.81, -3.086, 22.578], [-1.438, 3.088, 22.645], [-4.561, 0.376, 22.554], [-2.189, 7.23, 22.561], [-5.422, 4.522, 22.533]]}, "structure_relaxed_in_r2scan": {"lattice_angstrom": [[-1.594, 8.284, 0.0], [-6.377, -5.523, 0.0], [-2.21, -4.815, 38.492]], "species": ["Be", "Be", "Be", "Be", "Be", "Be", "Be", "Be", "Au", "Au", "Au", "Au", "Be", "Be", "Be", "Be", "Be", "Be", "Be", "Be", "N", "N", "N", "N", "N", "N", "N", "Ga", "Ga", "Ga", "Ga", "Ga", "Be", "Be", "N", "N", "N", "N", "N", "N", "N", "Ga", "Ga", "Ga", "Ga", "Ga", "Ga", "Ga", "N", "N", "N", "N", "N", "N", "N", "Ga", "Ga", "Ga", "Ga", "Ga", "Ga", "Ga", "N", "N", "N", "N", "N", "N", "N", "Ga", "Ga", "Ga", "Ga", "Ga", "Ga", "Ga", "N", "N", "N", "N", "N", "N", "N", "Ga", "Ga", "Ga", "Ga", "Ga", "Ga", "Ga", "N", "N", "N", "N", "N", "N", "N", "Ga", "Ga", "Ga", "Ga", "Ga", "Ga", "Ga", "N", "N", "N", "N", "N", "N", "N", "Ga", "Ga", "Ga", "Ga", "Ga", "Ga", "Ga", "N", "Ga", "N", "Ga", "N", "Ga", "N", "Ga", "Ga", "Ga", "N", "N", "N", "Ga", "Be", "Be", "Be", "Be", "N", "N", "N", "N", "Be", "N", "Be", "N", "Be", "Be", "N", "Be", "Be", "Be", "Be", "Be", "Be", "Be", "Be", "Be", "Be", "Be", "Be", "Be", "Be", "Au", "Au", "Au", "Au", "Be", "Be", "Be", "Be", "Be", "Be", "Be", "Be", "Be", "Be", "Be", "Be", "Be", "Be", "Be", "Be", "Be", "Be", "Be", "Be", "Au", "Au", "Au", "Au", "Be", "Be", "Be", "Be", "Be", "Be", "Be", "Be", "Be", "Be", "Be", "Be", "Be", "Be", "Be", "Be", "Be", "Be", "Be", "Be", "Au", "Au", "Au", "Au", "Be", "Be", "Be", "Be", "Be", "Be", "Be", "Be", "Be", "Be", "Be", "Be"], "cartesian_positions_angstrom": [[-3.157, -0.4, -14.771], [-3.92, 3.745, -14.587], [-7.172, 1.011, -14.573], [-6.329, -3.104, -14.575], [-3.104, 6.188, -14.192], [-5.489, -0.922, -14.125], [-2.443, 1.939, -14.089], [-6.356, 3.262, -13.805], [-3.781, -2.621, -13.836], [-0.914, 0.172, -13.872], [-4.764, 1.301, -13.819], [-1.546, 4.287, -13.75], [-3.179, 0.282, -12.307], [-3.155, 5.192, -12.249], [-6.343, -0.08, -12.221], [-4.727, -3.716, -12.144], [-1.659, 2.705, -12.114], [-7.62, 2.787, -12.066], [-5.097, 2.6, -12.038], [-3.966, -1.828, -11.562], [-3.383, -0.448, -10.882], [-4.774, -2.979, -10.722], [-3.174, 5.389, -10.678], [-6.288, -0.088, -10.624], [-1.693, 2.623, -10.553], [-1.585, 8.168, -10.54], [-4.657, 2.635, -10.516], [-1.666, -1.009, -10.094], [-1.532, 4.53, -10.015], [-6.419, -3.754, -9.969], [-4.755, 4.48, -9.944], [-6.322, 1.747, -9.921], [-4.815, -0.632, -9.896], [-3.184, 2.137, -9.828], [-4.785, -0.894, -8.211], [-3.185, 1.858, -8.163], [-1.614, -0.936, -8.124], [-1.59, 4.59, -8.066], [-4.78, 4.592, -8.034], [-6.37, -3.689, -8.047], [-6.374, 1.816, -8.006], [-3.205, 0.015, -7.529], [-4.778, -2.717, -7.498], [-1.611, 8.263, -7.456], [-1.611, 2.74, -7.453], [-3.18, 5.525, -7.447], [-6.357, -0.039, -7.444], [-4.763, 2.735, -7.431], [-4.78, -2.75, -5.522], [-6.372, -0.014, -5.49], [-3.192, 0.002, -5.539], [-4.78, 2.756, -5.483], [-0.006, -0.005, -5.498], [-1.599, 2.755, -5.496], [-3.185, 5.524, -5.494], [-6.371, -3.68, -4.884], [-1.594, 4.596, -4.872], [-4.773, -0.92, -4.875], [-6.38, 1.833, -4.877], [-1.604, -0.916, -4.879], [-3.187, 1.831, -4.872], [-4.786, 4.605, -4.881], [-6.377, -3.682, -2.917], [-1.594, 4.602, -2.917], [-4.783, -0.92, -2.917], [-6.377, 1.841, -2.917], [-1.594, -0.92, -2.917], [-3.188, 1.841, -2.917], [-4.783, 4.602, -2.917], [-4.783, -2.761, -2.277], [-6.377, 0.0, -2.277], [-3.188, 0.0, -2.277], [-4.783, 2.761, -2.277], [0.0, 0.0, -2.277], [-1.594, 2.761, -2.277], [-3.188, 5.522, -2.277], [-4.783, -2.761, -0.32], [-6.377, 0.0, -0.32], [-3.188, 0.0, -0.32], [-4.783, 2.761, -0.32], [0.0, 0.0, -0.32], [-1.594, 2.761, -0.32], [-3.188, 5.522, -0.32], [-6.377, -3.682, 0.32], [-1.594, 4.602, 0.32], [-4.783, -0.92, 0.32], [-6.377, 1.841, 0.32], [-1.594, -0.92, 0.32], [-3.188, 1.841, 0.32], [-4.783, 4.602, 0.32], [-6.377, -3.682, 2.277], [-1.594, 4.602, 2.277], [-4.783, -0.92, 2.277], [-6.377, 1.841, 2.277], [-1.594, -0.92, 2.277], [-3.188, 1.841, 2.277], [-4.783, 4.602, 2.277], [-4.783, -2.761, 2.917], [-6.377, 0.0, 2.917], [-3.188, 0.0, 2.917], [-4.783, 2.761, 2.917], [0.0, 0.0, 2.917], [-1.594, 2.761, 2.917], [-3.188, 5.522, 2.917], [-4.804, -2.74, 4.94], [-6.395, -0.013, 4.959], [-3.195, -0.019, 4.911], [-4.783, 2.754, 4.895], [0.014, 0.019, 4.835], [-1.549, 2.804, 4.798], [-3.239, 5.497, 4.895], [-6.414, -3.672, 5.514], [-1.658, 4.584, 5.539], [-4.775, -0.906, 5.654], [-6.383, 1.84, 5.225], [-1.568, -0.932, 5.605], [-3.134, 1.842, 5.568], [-4.845, 4.577, 5.569], [-5.001, 4.545, 7.589], [-3.405, 5.547, 7.996], [-1.842, 4.517, 7.539], [-2.128, 2.455, 7.644], [-5.008, -0.961, 7.673], [-2.103, 8.036, 7.816], [-6.658, -3.82, 7.477], [-5.102, -2.875, 8.218], [-6.672, -0.145, 8.346], [-5.037, 2.851, 8.62], [-3.499, 1.742, 8.832], [-6.715, 1.847, 8.458], [-1.917, -1.107, 8.976], [-3.646, -0.146, 8.846], [-3.077, 2.485, 10.202], [-6.59, -4.019, 10.519], [-7.018, 1.552, 10.12], [-2.406, -1.381, 10.513], [-5.304, -2.999, 10.125], [-1.469, 2.536, 10.511], [-6.843, -0.15, 10.362], [-4.541, 3.423, 10.626], [-6.65, -1.884, 10.531], [-3.875, -0.622, 10.783], [-6.127, 3.959, 10.898], [-7.473, 2.821, 11.162], [-4.56, -2.08, 11.315], [-5.428, -0.105, 11.363], [-3.127, 5.999, 11.568], [-4.175, 4.69, 11.662], [-1.67, 5.161, 11.596], [-2.242, 7.375, 11.937], [-4.401, 2.383, 11.951], [-3.409, 0.396, 12.001], [-1.853, 2.482, 12.041], [-7.158, 3.042, 12.944], [-3.67, 6.105, 13.243], [-6.165, -1.194, 13.218], [-5.358, 1.097, 13.408], [-4.468, -2.932, 13.36], [-2.165, 3.987, 13.555], [-3.021, 1.723, 13.569], [-1.468, 0.005, 13.66], [-4.578, 3.533, 14.07], [-7.722, 0.808, 14.114], [-6.929, -3.384, 14.117], [-3.738, -0.602, 14.214], [-4.952, -4.063, 15.317], [-1.752, -1.286, 15.426], [-5.762, 0.073, 15.364], [-2.568, 2.865, 15.446], [-6.544, -5.425, 15.404], [-3.349, -2.68, 15.347], [-7.338, -1.294, 15.37], [-4.165, 1.473, 15.438], [-6.155, 2.16, 15.327], [-2.958, 4.943, 15.35], [-5.359, -1.988, 15.333], [-2.162, 0.798, 15.506], [-7.746, 0.769, 16.704], [-4.56, 3.534, 16.685], [-6.956, -3.362, 16.745], [-3.761, -0.59, 16.791], [-6.935, 3.098, 17.165], [-3.757, 5.84, 17.187], [-6.151, -1.059, 17.185], [-2.976, 1.734, 17.234], [-2.17, 4.028, 17.586], [-5.374, 1.261, 17.587], [-1.352, -0.133, 17.624], [-4.552, -2.904, 17.559], [-7.342, 1.934, 18.953], [-4.161, 4.71, 18.961], [-6.557, -2.197, 18.952], [-3.365, 0.564, 18.975], [-2.567, 6.081, 18.962], [-5.75, 3.336, 18.948], [-1.772, 1.962, 18.974], [-4.952, -0.822, 18.948], [-6.944, -0.132, 18.953], [-3.75, 2.646, 18.985], [-6.157, -4.258, 18.942], [-2.963, -1.501, 18.96], [-2.176, 4.002, 20.494], [-5.369, 1.252, 20.358], [-1.376, -0.144, 20.327], [-4.562, -2.891, 20.373], [-7.742, 0.787, 20.724], [-4.561, 3.579, 20.72], [-6.955, -3.343, 20.731], [-3.761, -0.581, 20.736], [-2.962, 1.721, 21.184], [-6.155, -1.047, 21.177], [-3.753, 5.87, 21.184], [-6.964, 3.099, 21.139], [-1.745, 5.14, 22.586], [-4.966, 2.441, 22.506], [-0.97, 0.996, 22.528], [-4.2, -1.709, 22.577], [-3.362, 3.833, 22.6], [-6.526, 1.032, 22.516], [-2.565, -0.382, 22.568], [-5.78, -3.098, 22.552], [-1.409, 3.085, 22.605], [-4.525, 0.372, 22.544], [-2.151, 7.216, 22.555], [-5.379, 4.524, 22.505]]}}], "notes_on_the_results": {"notes": ["in cell 1 the two interfaces together hold much more N than the semiconductor's formula gives, as the search could add and remove atoms; a real contact with less N to draw on could have another barrier", "at electron barriers under 0.29 eV the Fermi level is inside r²SCAN's own conduction band, whose electrons may hold the barrier up", "a negative interface energy may mean that the two crystals gain by reacting, or may come from where a free chemical potential was put in its range. The barrier is that of the arrangements found, and another search could give a different one", "the search could add or remove atoms at the chemical potentials given, as if from a reservoir, and the interface energy includes what that gained; had the two crystals been their only source, with pure elements left over, the same cells would give 0.39 J/m², or less if those elements reacted in turn"]}, "run_times": ["structure search with the learned potential PET-MAD (225 atoms): 1,771 s on 16 vCPUs (AMD EPYC).", "r²SCAN relaxation in our DFT code (225 atoms): 322 s on 16 vCPUs (AMD EPYC).", "r²SCAN single point in our DFT code (225 atoms): 1,847 s on 16 vCPUs (AMD EPYC)."]}